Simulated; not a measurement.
{"formula": "Sr2CaWO6", "space_group": "P2_1/c", "property": "point defect", "of": {"defect": "Li on Sr's site"}, "method": {"name": "DD-RSH-CAM supercell at one k-point, with the atoms held where r²SCAN left them after a search in PBEsol, and corrected for its size", "program": "VASP 6.6.1, with our DFT code for the band gap and the permittivities, and pydefect 0.10.1 for the correction", "known_error": "Four deep acceptors' levels were 0.4 to 1.2 eV deeper than measured."}, "notes": ["Charges from +1 to −1 were calculated, in a supercell of 80 atoms whose images lie 11.5 Å apart. There, at one mean-value k-point, away from Γ, VASP relaxed nine defect structures with PBEsol, and then, with r²SCAN, the best at each charge that the defect held. A relaxation stops, often at its first step in the second functional, once it is predicted to gain under 4 meV more in the first or 8 meV in the second, and that gain is counted. One that runs out of steps may have up to 50 meV left. The size correction (after Kumagai and Oba) uses a static permittivity of 19 to 21 by axis.", "This Li has no valence electron left to give once the defect's charge is −1, so at +1 the further holes are on the host's atoms. Only the nearest neighbours are listed, so longer bonds may be left out.", "The remaining notes are on the crystal's structure and ground state.", "In a wide-gap oxide of Ti, V, Nb, Ta, Mo or W, the gap in r²SCAN is typically 0 to 15% below the measured edge of absorption, by our tests."], "caution": "Some of these results are doubtful; see the notes after them.", "structure": {"cell": {"a": 5.759, "b": 5.876, "c": 10.026, "beta": 125.22}, "sites": [["Sr", "4e", 0.2391, 0.0426, 0.7485], ["Ca", "2a", 0, 0, 0], ["W", "2d", 0.5, 0, 0.5], ["O", "4e", 0.1918, 0.1874, 0.4602], ["O", "4e", 0.2691, 0.7325, 0.4524], ["O", "4e", 0.3557, 0.0271, 0.2733]], "relaxed_in": "r²SCAN", "starting_structure": "a measured one from the Crystallography Open Database"}, "values": {"host_band_gap_eV": 6.0, "stable_charges": [1, 0, -1], "transition_levels": [{"charges": "+1/0", "above_valence_band_eV": 2.1, "below_conduction_band_eV": 3.9}, {"charges": "0/-1", "above_valence_band_eV": 2.16, "below_conduction_band_eV": 3.84}]}, "ground_state": {"method": "r²SCAN", "program": "our DFT code", "energy_above_hull_meV_per_atom": 0, "magnetic_order": "none"}, "notes_on_the_results": {"notes": ["VASP then ran DD-RSH-CAM on three of the defect's structures and on the perfect cell, with the atoms held. Those are the states that were stable in r²SCAN or might become so, and the hybrid hasn't tested any other charge. The valence-band top is the perfect cell's highest level, moved by r²SCAN's step from its k-point to the true top, and the gap of 6.0 eV is DD-RSH-CAM's by our DFT code. These values leave out spin–orbit coupling, which narrows the ground state's gap by 0.04 eV. DD-RSH-CAM's share of exact exchange falls from 100% at short range to 25% at long range, which is the inverse of the crystal's electronic permittivity, and is half way between at 0.3 Å. Where a band edge is made of d levels whose shell isn't full, DD-RSH-CAM's gap can be far too wide: by 1 to 3 eV in the monoxides from MnO to NiO (Liu et al., 2020, J. Phys.: Condens. Matter 32, 015502). In our tests it is 0.7 eV too wide in TiO₂, whose shell is empty, and in LiCoO₂, whose cobalt has no moment, it is 6.5 eV where HSE06 gives 4.2.", "As the Fermi level rises through the gap, the defect's charge goes from +1 to 0, then −1. (+1/0) lies 2.10 eV above the valence-band top and 3.90 eV below the conduction-band bottom. (0/−1) lies 2.16 eV above the valence-band top and 3.84 eV below the conduction-band bottom.", "Counting from the valence-band top, the study from r²SCAN's energies, in HSE06's gap of 4.6 eV, has (+1/0) unsettled at 0.56 eV; (0/−1) at 1.33 eV. That puts (0/−1) 3.30 eV below HSE06's conduction-band bottom. That study's energy at a charge of 0 isn't plain r²SCAN's, whose self-interaction tends to spread a carrier. The trapped hole's energy is taken from its orbital, as calculated in the same structure without that carrier.", "At a charge of −1, it has 4 O at 2.05 to 2.26 Å, where Sr had 8 O at 2.50 to 2.91 Å (of which 5 O are now 3.42 to 3.76 Å away), and lies 1.1 Å off the site. At a charge of 0, with one unpaired electron and 87% of the atoms' spin on two O, it has 4 O at 2.00 to 2.24 Å, where Sr had 8 O at 2.50 to 2.91 Å (of which 5 O are now 3.56 to 3.79 Å away), and lies 1.1 Å off the site. At a charge of +1, it has 4 O at 1.96 to 2.94 Å, where Sr had 8 O at 2.50 to 2.91 Å (of which 4 O are now 3.24 to 3.61 Å away), and lies 0.8 Å off the site, and one O atom has moved 1.2 Å towards the defect's site, and two O have formed a bond of 1.50 Å.", "At a charge of 0, DD-RSH-CAM leaves a force of 1.0 eV/Å, net of any in the perfect cell, on an atom, so that state might gain up to some tenths of an eV by relaxing. With self-interaction taken out, the study in r²SCAN traps a hole 1.33 eV from the valence-band top, at a charge of 0. Methods can differ by half an eV or more on such a carrier, even on one structure.", "The charge 0 is stable by only 0.03 eV, which is within this method's error, so it may not be stable at all. In the study in r²SCAN, the last hole at a charge of +1 is bound hardly more deeply, if at all, than one that traps itself in the perfect crystal, which gains 0.88 eV with its self-interaction avoided. So it may belong or pass to the host, and that charge may not be stable."]}, "run_times": {"this_property": ["Our DFT code, r²SCAN DFPT permittivity and Born charges with their ground state (20 atoms, 36 k-points, further k-points of its own for the field's response): 23 s on 16 vCPUs (AMD EPYC).", "Our DFT code, RPA@r²SCAN dielectric matrix at one q-point with its ground state (20 atoms, 2 k-points, 1,156 empty bands, 150 eV screening cutoff): 34 s on 16 vCPUs (AMD EPYC).", "Our DFT code, DD-RSH-CAM single point (20 atoms, 24 k-points): 67 s on 16 vCPUs (AMD EPYC).", "Our DFT code, DD-RSH-CAM's screened stand-in single point with band energies (20 atoms, 24 k-points, bands at 5 k-points): 2.3 min on 16 vCPUs (AMD EPYC).", "Our DFT code, r²SCAN single point (20 atoms, 36 k-points): 10 s on 4 vCPUs (Intel Xeon).", "Our DFT code, HSE06 single point with band energies (20 atoms, 24 k-points, bands at 5 k-points): 2.0 min on 16 vCPUs (AMD EPYC).", "Our DFT code, r²SCAN single point with band energies (20 atoms, 64 k-points, bands at 4 k-points): 17 s on 4 vCPUs (AMD EPYC).", "Our DFT code, r²SCAN DFPT Γ-point phonons, permittivity and Born charges with their ground state (20 atoms, 36 k-points, further k-points of its own for the field's response): 57 s on 16 vCPUs (AMD EPYC).", "pydefect, finite-size charge corrections, 20 runs: 2 to 3 s each on 4 vCPUs (AMD EPYC), summing to 47 s.", "Its runs, timed or not, include those on the perfect crystal, and the semilocal search for the defect's structures."]}}